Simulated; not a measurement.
{"formula": "Na2VAs2", "space_group": "Ibam", "property": "electric field gradients and quadrupole couplings", "method": {"name": "r²SCAN", "program": "dft", "known_error": "In our tests on 74 crystals, none a known magnet or with a U, 83 quadrupole couplings lay typically 10% from the measured ones, but small ones can be far off, and in four salts with nearly degenerate d orbitals Fe's Mössbauer splittings were mostly 1.6 to 3 times too large."}, "notes": ["The gradients are for atoms at rest. Vzz is the tensor's principal value of largest size. A coupling is the size of eQVzz/h, for the isotope's tabulated quadrupole moment Q (Stone, IAEA, INDC(NDS)-0833, 2021).", "The gradients are those of the magnetic state, whose order, uneven filling of the orbitals or slight distortion can give a site a gradient or an asymmetry that the structure's symmetry forbids. Where it makes a site's atoms differ, the largest is given. An NQR line leaves out the hyperfine field of that order, which would split it.", "The remaining notes are on the crystal's structure and ground state.", "r²SCAN can choose the wrong magnetic order, or give one to a crystal that really has none."], "caution": "The crystal's structure or ground state is in some doubt; see the notes after the results.", "structure": {"cell": {"a": 6.486, "b": 12.392, "c": 5.985}, "sites": [["Na", "8j", 0.1678, 0.3485, 0], ["V", "4a", 0, 0, 0.25], ["As", "8j", 0.2065, 0.1056, 0]], "relaxed_in": "r²SCAN", "starting_structure": "a calculated one from the Alexandria database"}, "values": {"sites": {"Na": {"Vzz_1e21_V_per_m2": -0.27, "asymmetry": 0.55, "isotope": "23Na", "quadrupole_coupling_size_MHz": 0.668, "highest_NQR_line_MHz": 0.35}, "V": {"Vzz_1e21_V_per_m2": -2.98, "asymmetry": 0.3, "isotope": "51V", "quadrupole_coupling_size_MHz": 3.74, "highest_NQR_line_MHz": 0.795}, "As": {"Vzz_1e21_V_per_m2": 15.5, "asymmetry": 0.35, "Vzz_axis": "at 90° to its shortest bond (to V)", "isotope": "75As", "quadrupole_coupling_size_MHz": 117, "highest_NQR_line_MHz": 59.6}}}, "ground_state": {"method": "r²SCAN", "program": "dft", "energy_above_hull_meV_per_atom": 0, "magnetic_order": "antiferromagnetic"}, "notes_on_the_results": {"notes": ["By Löwdin's projections, As's p orbital along the axis of Vzz holds 1.32 electrons, and the two across it 1.42 each on average. These counts move charge from anions to cations, so they compare only between sites with like neighbours, and to about 0.03 electron. In our tests an imbalance of under 0.2 electron followed the gradient poorly.", "The remaining notes are on the crystal's structure and ground state.", "Calculated moments can open a gap as narrow as this crystal's in one that is really a metal, as r²SCAN's do in TaSe₂, though a real gap may also be wider."]}, "run_times": {"this_property": ["r²SCAN single point with electric field gradients (20 atoms, 240 k-points, spin-polarised): 84 s on 16 vCPUs (Intel Xeon).", "r²SCAN single point (20 atoms, 240 k-points, spin-polarised): 1.8 min on 16 vCPUs (Intel Xeon).", "Together these used 51 vCPU-minutes."]}}